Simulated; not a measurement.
{"formula": "CaAlNpO6", "space_group": "P-31c", "property": "effective masses", "method": {"name": "r²SCAN without spin–orbit coupling or phonons, as the bare bands' conductivity masses, averaged over each edge's carriers at 300 K", "program": "The DFT code and BoltzTraP2 26.3.1"}, "notes": ["A carrier's mass is the harmonic mean over directions.", "The distance to the next band is the least at one k-point, among the states within 0.1 eV of the edge.", "A density-of-states mass gives the effective density of states at 300 K, and can lie under the conductivity mass where a band isn't parabolic.", "In reality an actinide's 5f bands are much changed by spin–orbit coupling and by correlation, which are left out, so the figures for any edge that is made of them are only a rough guide.", "The remaining notes are on the crystal's structure and ground state.", "Where empty 5f levels set the gap, that in r²SCAN can be far narrower than a hybrid functional's, and we haven't tested it against measurement.", "With spin–orbit coupling a gap in r²SCAN is usually too narrow, so it needn't be nearer the real one than the gap without."], "caution": "Some of these results are doubtful; see the notes after them.", "values": {"electron_mass_mₑ": 28, "electron_masses_by_direction_mₑ": {"in the ab plane": 24, "along c": 45}, "electron_density_of_states_mass_mₑ": 15, "effective_density_of_conduction_states_at_300_K_per_cm3": 1.4e+21, "conduction_bottom_at": "Γ", "distance_to_the_next_conduction_band_eV": 0.0, "hole_mass_mₑ": 3.7, "hole_masses_by_direction_mₑ": {"in the ab plane": 4.1, "along c": 3.1}, "hole_density_of_states_mass_mₑ": 3.8, "effective_density_of_valence_states_at_300_K_per_cm3": 1.9e+20, "valence_top_at": "Γ", "distance_to_the_next_valence_band_eV": 0.03}, "structure": {"cell": {"a": 5.202, "c": 9.952}, "sites": [["Ca", "2b", 0, 0, 0], ["Al", "2c", "1/3", "2/3", 0.25], ["Np", "2d", "2/3", "1/3", 0.25], ["O", "12i", 0.0146, 0.3721, 0.1446]], "relaxed_in": "r²SCAN", "starting_structure": "a calculated one from the Alexandria database"}, "ground_state": {"method": "r²SCAN", "program": "dft", "energy_above_hull_meV_per_atom": 115, "magnetic_order": "none"}, "notes_on_the_results": {"notes": ["The gap of these bands, 1.22 eV, is well under HSE06's with spin–orbit coupling, 2.60, so their edges may be other states than the real ones, or have other shapes."], "on_the_method": {"known_error": "We have no test on bands as narrow as its electrons' and holes', whose masses depend strongly on the functional, and whose real carriers often hop as small polarons."}}, "run_times": {"this_property": ["r²SCAN single point with band energies, 2 runs (18 atoms, 48 k-points): 18 s (bands at 46 k-points) and 25 s (bands at 40 k-points) on 4 vCPUs (Intel Xeon).", "r²SCAN single point with band energies, 3 runs (18 atoms, 48 k-points): from 11 s (bands at 98 k-points) to 27 s (bands at 320 k-points) on 16 vCPUs (Intel Xeon), summing to 58 s.", "BoltzTraP2, band interpolation and Boltzmann transport (18 atoms, 6 bands, 160 irreducible k-points): 5 s on 4 vCPUs (Intel Xeon).", "Together these used 19 vCPU-minutes."]}}